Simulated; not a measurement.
{"series": "Exchange of hydroxide, oxide or water for C₃H₄O₄, to give Si(IV) with 1 × malonate, at a net charge of q", "what_changes": "the net charge q, by protons", "about": "These values are gathered from the members' own records, and the series may have further members that aren't given here. A pair of members is compared in the methods that have both. The methods disagree on it if two put it in opposite orders, each by more than any stated margin, and it's otherwise too close to tell if one is within that margin. Signs are counted likewise. A percentage is null where the mean size is within the margin. Agreement between methods doesn't show that they're right.", "quantities": [{"quantity": "log₁₀ K of exchange, with 12 outer waters", "methods_and_checks": ["Single points in def2-TZVPD and SMD water, with any CCSD(T) in a local approximation (DLPNO) and near its basis limit, on B3LYP-D4's structures and vibrations of the lowest forms that a learned potential proposed, at 25 °C. Any CCSD(T) has ωB97M-V's outer waters. All methods share their arrangements, which scatter by about 6 kJ/mol a solute, so small differences between members may be chance. We found too few measured constants of this sort to check it. As a rough guide, this is the check of our binding constants. Against 553 binding constants that were measured, or follow from measured constants, ωB97M-V's values with 12 outer waters were 2.5 powers of ten off on average (50% of their mean size), with a mean error of +1.8."], "members": [{"member": "q = 0", "note": "[Si(OH)₄] + C₃H₄O₄ ⇌ [Si(C₃H₃O₄)(OH)₃(H₂O)].", "ωB97M-V": -6.3, "PBE0-D3(BJ)": -7.9, "r²SCAN-D4": -7.1}, {"member": "q = −1", "note": "[SiO(OH)₃]⁻ + C₃H₄O₄ ⇌ [Si(C₃H₂O₄)(OH)₃]⁻ + H₂O.", "ωB97M-V": 2.6, "PBE0-D3(BJ)": 0.9, "r²SCAN-D4": 0.8, "CCSD(T)": 2.5}, {"member": "q = −2", "note": "[SiO₂(OH)₂]²⁻ + C₃H₄O₄ ⇌ [Si(C₃H₂O₄)(OH)₄]²⁻. Its record lists a doubt.", "ωB97M-V": 6.2, "PBE0-D3(BJ)": 3.3, "r²SCAN-D4": 2.6, "CCSD(T)": 5.7}], "agreement": {"margin": 0.5, "all methods": {"on_each_member's_sign": {"agree": 3, "disagree": 0}, "on_each_pair's_order": {"agree": 3, "disagree": 0}}, "PBE0-D3(BJ) against ωB97M-V": {"on_each_member's_sign": {"agree": 3, "disagree": 0}, "on_each_pair's_order": {"agree": 3, "disagree": 0}, "mean_difference": -2.07, "mean_absolute_difference_as_percent_of_the_mean_size": 41.1, "mean_absolute_difference_in_changes_between_members_as_percent_of_their_mean_size": 10.4}, "r²SCAN-D4 against ωB97M-V": {"on_each_member's_sign": {"agree": 3, "disagree": 0}, "on_each_pair's_order": {"agree": 3, "disagree": 0}, "mean_difference": -2.07, "mean_absolute_difference_as_percent_of_the_mean_size": 41.1, "mean_absolute_difference_in_changes_between_members_as_percent_of_their_mean_size": 22.4}, "CCSD(T) against ωB97M-V": {"on_each_member's_sign": {"agree": 2, "disagree": 0}, "on_each_pair's_order": {"agree": 1, "disagree": 0}, "mean_difference": -0.3, "mean_absolute_difference_as_percent_of_the_mean_size": 6.8, "mean_absolute_difference_in_changes_between_members_as_percent_of_their_mean_size": 11.1}}}, {"quantity": "log₁₀ K of exchange, with no outer waters", "methods_and_checks": ["Single points in def2-TZVPD and SMD water, with any CCSD(T) in a local approximation (DLPNO) and near its basis limit, on B3LYP-D4's structures and vibrations of the lowest forms that a learned potential proposed, at 25 °C. Each species' form was chosen by ωB97M-V, allowing for outer waters, and so needn't be its lowest without them, or in another method. We found too few measured constants of this sort to check it. As a rough guide, this is the check of our binding constants. Against 553 binding constants that were measured, or follow from measured constants, ωB97M-V's values with no outer waters were 9.3 powers of ten off on average (185% of their mean size), with a mean error of +9.3."], "members": [{"member": "q = 0", "note": "[Si(OH)₄] + C₃H₄O₄ ⇌ [Si(C₃H₃O₄)(OH)₃] + H₂O.", "ωB97M-V": -4.2, "PBE0-D3(BJ)": -4.5, "r²SCAN-D4": -4.4, "LC-ωPBE-D3(BJ)": -4.3, "CCSD(T)": -4.1}, {"member": "q = −1", "note": "[SiO(OH)₃]⁻ + C₃H₄O₄ ⇌ [Si(C₃H₂O₄)(OH)₃]⁻ + H₂O.", "ωB97M-V": 6.1, "PBE0-D3(BJ)": 6.4, "r²SCAN-D4": 6.5, "LC-ωPBE-D3(BJ)": 6.7, "CCSD(T)": 5.9}, {"member": "q = −2", "note": "[SiO₂(OH)₂]²⁻ + C₃H₄O₄ ⇌ [Si(C₃H₂O₄)(OH)₄]²⁻. Its record lists a doubt.", "ωB97M-V": 20.5, "PBE0-D3(BJ)": 21.1, "r²SCAN-D4": 22.1, "LC-ωPBE-D3(BJ)": 20.4, "CCSD(T)": 20.0}], "agreement": {"margin": 0.5, "all methods": {"on_each_member's_sign": {"agree": 3, "disagree": 0}, "on_each_pair's_order": {"agree": 3, "disagree": 0}}, "PBE0-D3(BJ) against ωB97M-V": {"on_each_member's_sign": {"agree": 3, "disagree": 0}, "on_each_pair's_order": {"agree": 3, "disagree": 0}, "mean_difference": 0.2, "mean_absolute_difference_as_percent_of_the_mean_size": 3.9, "mean_absolute_difference_in_changes_between_members_as_percent_of_their_mean_size": 3.6}, "r²SCAN-D4 against ωB97M-V": {"on_each_member's_sign": {"agree": 3, "disagree": 0}, "on_each_pair's_order": {"agree": 3, "disagree": 0}, "mean_difference": 0.6, "mean_absolute_difference_as_percent_of_the_mean_size": 7.1, "mean_absolute_difference_in_changes_between_members_as_percent_of_their_mean_size": 7.3}, "LC-ωPBE-D3(BJ) against ωB97M-V": {"on_each_member's_sign": {"agree": 3, "disagree": 0}, "on_each_pair's_order": {"agree": 3, "disagree": 0}, "mean_difference": 0.133, "mean_absolute_difference_as_percent_of_the_mean_size": 2.6, "mean_absolute_difference_in_changes_between_members_as_percent_of_their_mean_size": 2.8}, "CCSD(T) against ωB97M-V": {"on_each_member's_sign": {"agree": 3, "disagree": 0}, "on_each_pair's_order": {"agree": 3, "disagree": 0}, "mean_difference": -0.2, "mean_absolute_difference_as_percent_of_the_mean_size": 2.6, "mean_absolute_difference_in_changes_between_members_as_percent_of_their_mean_size": 2.4}}}, {"quantity": "the product's shortest bond from the centre to that ligand, in Å", "methods_and_checks": ["B3LYP-D4 in C-PCM water, with no outer waters. Each species' form was chosen by ωB97M-V, allowing for outer waters, and so needn't be its lowest without them, or in another method."], "members": [{"member": "q = 0", "note": "In [Si(C₃H₃O₄)(OH)₃].", "B3LYP-D4": 1.679}, {"member": "q = −1", "note": "In [Si(C₃H₂O₄)(OH)₃]⁻.", "B3LYP-D4": 1.731}, {"member": "q = −2", "note": "In [Si(C₃H₂O₄)(OH)₄]²⁻.", "B3LYP-D4": 2.042}]}]}